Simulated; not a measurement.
{"formula": "BaTe", "space_group": "P6_3/mmc", "property": "point defect", "of": {"defect": "interstitial Te"}, "method": {"name": "HSE06 supercell at one k-point, with the atoms held where r²SCAN+rVV10 left them after a search in PBEsol, and corrected for its size", "program": "VASP 6.6.1, with our DFT code for the band gap and the permittivities, and pydefect 0.10.1 for the correction"}, "notes": ["Charges from +2 to −2 were calculated, in a supercell of 48 atoms whose images lie 9.6 Å apart. There, at one mean-value k-point, away from Γ, VASP relaxed 16 defect structures with PBEsol, and then, with r²SCAN+rVV10, the best at each charge that the defect held. A relaxation stops, often at its first step in the second functional, once it is predicted to gain under 4 meV more in the first or 8 meV in the second, and that gain is counted. One that runs out of steps may have up to 50 meV left. The size correction (after Kumagai and Oba) uses a static permittivity of 9.3 to 13.2 by axis.", "Only the nearest neighbours are listed, so longer bonds may be left out.", "The remaining notes are on the crystal's structure and ground state.", "The gap in r²SCAN+rVV10 is typically 20 to 30% too narrow, by our tests."], "structure": {"cell": {"a": 4.803, "c": 8.586}, "sites": [["Ba", "2c", "1/3", "2/3", 0.25], ["Te", "2a", 0, 0, 0]], "relaxed_in": "r²SCAN+rVV10", "starting_structure": "a calculated one from the Alexandria database"}, "values": {"host_band_gap_eV": 2.01, "stable_charges": [0], "transition_levels": []}, "ground_state": {"method": "r²SCAN+rVV10", "program": "our DFT code", "energy_above_hull_meV_per_atom": 79, "magnetic_order": "none"}, "notes_on_the_results": {"notes": ["VASP then ran HSE06 on three of the defect's structures and on the perfect cell, with the atoms held. Those are the states that were stable in r²SCAN or might become so, and the hybrid hasn't tested any other charge. The valence-band top is the perfect cell's highest level, moved by r²SCAN's step from its k-point to the true top, and the gap of 2.0 eV is HSE06's by our DFT code. These values leave out spin–orbit coupling, which narrows the ground state's gap by 0.09 eV.", "The defect is neutral at every Fermi level, with no level found in the gap. No positive state was found to be stable in the gap (though the crossing (+1/0) lies only 0.10 eV inside the valence band). No negative state was found to be stable in the gap.", "Counting from the valence-band top, the study from r²SCAN+rVV10's energies, in the same gap, has no level in the gap.", "At a charge of 0, it has 2 Te at 3.00 to 3.29 Å and 4 Ba at 3.23 to 3.54 Å, and one Te atom has moved 1.4 Å away from it.", "The remaining notes are on the crystal's structure and ground state.", "The crystal lies 79 meV per atom above another structure of this formula, a measured one (COD 9008602) in space group Fm-3m."], "on_the_method": {"known_error": "This sort of defect wasn't checked systematically, but donors' levels deeper than 0.1 eV were 0.3 eV from measured ones on average, and anion vacancies' 0.5 eV."}}, "run_times": {"this_property": ["Our DFT code, r²SCAN single point, 2 runs (4 atoms): 4 s (75 k-points) and 5 s (320 k-points) on 4 vCPUs (AMD EPYC).", "Our DFT code, r²SCAN single point with band energies, 3 runs (4 atoms): from 5 s (75 k-points, bands at 19 k-points) to 7 s (144 k-points, bands at 4 k-points) on 4 vCPUs, summing to 19 s.", "Our DFT code, HSE06 single point with band energies (4 atoms, 75 k-points, bands at 1 k-point): 20 s on 16 vCPUs (Intel Xeon).", "Our DFT code, r²SCAN DFPT Γ-point phonons, permittivity and Born charges with their ground state (4 atoms, 144 k-points, 405-point k-mesh for the density and further k-points of its own for the field's response): 99 s on 4 vCPUs (Intel Xeon).", "pydefect, finite-size charge corrections, 16 runs: 2 to 5 s each on 4 vCPUs, summing to 47 s.", "Its runs, timed or not, include those on the perfect crystal, and the semilocal search for the defect's structures."]}}